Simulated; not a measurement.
{"material": "amorphous Si₀.₆Mg₀.₄O₁.₁₆N₀.₂₉ on monolayer MoS₂", "family": "amorphous insulators on monolayer channels", "design": {"channel": "MoS2", "host": "Si", "guest": "Mg", "share": 0.4, "nitrogen": 0.2}, "what": "one periodic stack of amorphous Si₀.₆Mg₀.₄O₁.₁₆N₀.₂₉ and monolayer MoS₂, with two interfaces", "formula": "Mg22Mo12H8N16O68S24Si33", "method": "A stack is periodic, with one perfect trigonal prismatic sheet of 12 formula units between the two faces of a film of the insulator. The film was melted and quenched alone by the learned potential PET-MAD, with every mass set to 25 u, and four hydrogens on each face, which extra anions balance (two H₂O in an oxide). Restraints kept it within 21 Å, the anions apart, and each hydrogen on an anion near its face. That potential, with D3's dispersion, laid the sheet on the film and set the stack's height. Then r²SCAN+rVV10 relaxed its atoms for up to about eight steps at Γ, and r²SCAN at one other k-point lined up the sheet and the film's middle by the potentials at their atoms. The insulator's edges are medians over 6 cells of the glass alone, which PET-MAD quenched and r²SCAN relaxed. They are from PBE0 with 1/ε∞ of exact exchange, in one snapshot of PET-MAD's zero-point and 300 K vibrations. The sheet is cut from the 2H crystal, as r²SCAN+rVV10 relaxes that. Its edges are the free sheet's in HSE06, each moved as spin–orbit coupling moves r²SCAN's. The code is our DFT code, but for the crystal, the spin–orbit shifts and the glass's ε∞, which are VASP's.", "check_against_measurements": {"summary": "This method failed its check, against 20 barriers for holes by photoemission on MoS₂ and WS₂ of one or more layers. A change of insulator was 1.31 eV off (root mean square), where 0.5 was allowed and predicting no change gives 1.28. The values were 1.0 eV off, and the worst, one each of TiO₂ and ZnO, 2.5 eV. Three changes of channel on silica were 0.95 eV off, against 0.57. Six conduction edges by internal photoemission were from 0.4 eV too low to 1.4 eV too high. These figures are from before hydrogen was tethered to the anions in the melt. The channel's gap, which the barrier for electrons subtracts, is unchecked, as are the density, the permittivity and the bonds.", "properties": {}}, "caveats": ["The barriers rest on the dipoles of the film's faces, which the potential and the assumed amount of hydrogen set, and the standard errors leave that out. The potential feels no long-range field, and nothing keeps a film unpolarised. So a stack's barriers are for the film's middle, between faces whose own can differ by 2 eV. An insulator that is grown on a sheet may meet it quite differently, and its screening of the sheet's gap isn't included.", "A stack has a gap if r²SCAN gives it over 0.3 eV at its one k-point. The others are averaged in, and the mean is unsound if they are the majority.", "By our own rule, a cell is partly crystallised if its cations' strongest Bragg peak is over half a perfect crystal's. Glassy ones have 0.15 to 0.4 of it, and some lie between.", "The hybrid's gaps of these glasses can miss those of real films by about 2 eV either way. Silica's is 9.9 eV against a measured 8.9 (Afanas'ev and Stesmans, 2000).", "The quick quench leaves defects in some films, such as molecules of water, or silicon with under four anions."], "against_photoemission": "This very pair wasn't compared. In the check's SiO₂ on monolayer MoS₂, the insulator's conduction edge over the channel's valence edge is 1.41 eV above one group's measured value. In the check's SiO₂ on multilayer MoS₂, the insulator's conduction edge over the channel's valence edge is 0.97 eV above one group's measured value. Nitrogen moves the valence edge, and this design may miss by another amount.", "this_stack": {"electron_barrier_ev": 2.766, "hole_barrier_ev": 1.582, "r2scan_gap_at_one_k_point_ev": 1.101}, "mean_of_all_stacks": {"electron_barrier_ev": 2.401, "hole_barrier_ev": 1.954, "percent_with_a_gap": 93.75}, "partly_crystallised": false, "strongest_bragg_peak_of_the_cations": 0.148, "closest_pair_across_without_hydrogen": {"atoms": "S–O", "angstrom": 2.91}, "hydrogens_on_no_anion": 0, "oxygens_with_two_or_more_hydrogens": 1, "silicons_with_under_four_anions": 0, "quench_ps": 15.0, "structure_from_learned_potential": {"lattice_angstrom": [[11.0, 0.0, 0.0], [-5.5, 9.526, 0.0], [0.0, 0.0, 26.68]], "sites_fractional": [["Mo", 0.1772, 0.6632, 0.0628], ["S", 0.8437, 0.3293, 0.0053], ["S", 0.843, 0.3298, 0.1217], ["Mo", 0.3443, 0.9967, 0.063], ["S", 0.0096, 0.6625, 0.005], ["S", 0.0105, 0.6629, 0.1214], ["Mo", 0.1783, 0.1631, 0.0645], ["S", 0.8445, 0.8301, 0.0045], ["S", 0.8422, 0.8274, 0.1211], ["Mo", 0.344, 0.496, 0.0629], ["S", 0.0119, 0.1635, 0.006], ["S", 0.0096, 0.1627, 0.122], ["Mo", 0.5105, 0.8302, 0.0623], ["S", 0.1766, 0.4955, 0.0048], ["S", 0.1781, 0.4978, 0.1213], ["Mo", 0.5124, 0.3297, 0.0638], ["S", 0.1775, 0.9976, 0.0054], ["S", 0.1775, 0.9954, 0.1218], ["Mo", 0.679, 0.6619, 0.062], ["S", 0.3453, 0.3284, 0.0066], ["S", 0.3463, 0.3323, 0.1217], ["Mo", 0.8431, 0.9947, 0.0635], ["S", 0.5105, 0.6623, 0.0042], ["S", 0.5139, 0.6635, 0.1191], ["Mo", 0.6769, 0.1628, 0.0633], ["S", 0.3433, 0.8302, 0.0044], ["S", 0.344, 0.8303, 0.1208], ["Mo", 0.8431, 0.4956, 0.0633], ["S", 0.5111, 0.1632, 0.0051], ["S", 0.5104, 0.1621, 0.1217], ["Mo", 0.0097, 0.8293, 0.0633], ["S", 0.6775, 0.4943, 0.0046], ["S", 0.6784, 0.4975, 0.1214], ["Mo", 0.0102, 0.3303, 0.0637], ["S", 0.6783, 0.9974, 0.0047], ["S", 0.6762, 0.9954, 0.1213], ["Si", 0.8953, 0.8321, 0.2649], ["Si", 0.045, 0.9848, 0.8407], ["Si", 0.0582, 0.4984, 0.6489], ["O", 0.0484, 0.901, 0.2967], ["O", 0.9175, 0.9418, 0.2224], ["Si", 0.6277, 0.9382, 0.6934], ["Si", 0.8309, 0.3013, 0.625], ["O", 0.1476, 0.607, 0.5212], ["N", 0.1915, 0.0806, 0.6301], ["Si", 0.967, 0.6458, 0.3905], ["Mg", 0.2853, 0.1948, 0.4032], ["O", 0.4874, 0.1973, 0.3762], ["O", 0.6891, 0.6981, 0.4296], ["O", 0.958, 0.1125, 0.3077], ["Si", 0.0217, 0.4428, 0.5341], ["Si", 0.5855, 0.105, 0.5532], ["O", 0.7215, 0.3314, 0.6578], ["O", 0.585, 0.6546, 0.5488], ["O", 0.4235, 0.505, 0.2713], ["O", 0.2188, 0.2055, 0.2276], ["O", 0.4977, 0.6649, 0.633], ["O", 0.9411, 0.182, 0.7618], ["N", 0.9446, 0.944, 0.4761], ["O", 0.1418, 0.8939, 0.5546], ["Si", 0.4253, 0.5489, 0.7807], ["Si", 0.2255, 0.3121, 0.8468], ["Si", 0.5138, 0.1899, 0.316], ["O", 0.4996, 0.9364, 0.5617], ["Si", 0.8963, 0.0242, 0.7503], ["O", 0.7881, 0.3023, 0.7517], ["Mg", 0.6315, 0.6902, 0.3529], ["O", 0.7801, 0.6486, 0.6897], ["O", 0.9885, 0.0071, 0.7054], ["O", 0.224, 0.2479, 0.7101], ["Mg", 0.357, 0.2393, 0.5958], ["N", 0.227, 0.5621, 0.6547], ["Si", 0.0661, 0.4434, 0.2775], ["O", 0.5807, 0.6313, 0.7979], ["Si", 0.4886, 0.5465, 0.5927], ["Si", 0.9447, 0.693, 0.6914], ["O", 0.9615, 0.5086, 0.2638], ["O", 0.1, 0.3531, 0.525], ["N", 0.3152, 0.3665, 0.3601], ["Mg", 0.597, 0.8326, 0.5805], ["O", 0.9777, 0.9691, 0.8956], ["O", 0.4295, 0.2627, 0.2889], ["N", 0.1307, 0.3958, 0.8516], ["Mg", 0.8136, 0.8437, 0.6713], ["Si", 0.1625, 0.0901, 0.6904], ["O", 0.5804, 0.385, 0.471], ["O", 0.1012, 0.6359, 0.8242], ["O", 0.0113, 0.3726, 0.3322], ["O", 0.4754, 0.0304, 0.298], ["O", 0.6117, 0.081, 0.6992], ["Si", 0.5233, 0.9282, 0.329], ["N", 0.9411, 0.7852, 0.3892], ["O", 0.842, 0.5106, 0.366], ["N", 0.4551, 0.8155, 0.7037], ["Mg", 0.7761, 0.5052, 0.2956], ["Mg", 0.6581, 0.3786, 0.3974], ["Mg", 0.1905, 0.3949, 0.7004], ["O", 0.3966, 0.694, 0.2162], ["O", 0.3533, 0.1276, 0.4667], ["O", 0.6794, 0.2955, 0.3049], ["Mg", 0.101, 0.2572, 0.3488], ["N", 0.6173, 0.157, 0.4919], ["O", 0.2787, 0.8473, 0.7711], ["Si", 0.1221, 0.7746, 0.7923], ["O", 0.2992, 0.3332, 0.9007], ["O", 0.9909, 0.5838, 0.6751], ["O", 0.7796, 0.8386, 0.3081], ["O", 0.2411, 0.0322, 0.7263], ["O", 0.4849, 0.1844, 0.5571], ["Si", 0.1503, 0.5224, 0.8079], ["N", 0.9537, 0.3175, 0.6714], ["O", 0.5262, 0.4353, 0.6165], ["Mg", 0.3554, 0.2265, 0.7564], ["O", 0.0676, 0.3405, 0.2368], ["O", 0.2414, 0.2147, 0.5346], ["O", 0.3988, 0.5427, 0.7194], ["Si", 0.8238, 0.9899, 0.3351], ["O", 0.2356, 0.6006, 0.423], ["Mg", 0.2454, 0.4269, 0.4224], ["Mg", 0.4309, 0.8198, 0.7836], ["O", 0.4364, 0.8958, 0.3806], ["O", 0.2179, 0.0028, 0.3784], ["Si", 0.8506, 0.8378, 0.4277], ["O", 0.7272, 0.1735, 0.5878], ["O", 0.3253, 0.4462, 0.5785], ["O", 0.702, 0.9265, 0.6409], ["O", 0.1011, 0.8774, 0.8317], ["Si", 0.5054, 0.2263, 0.493], ["N", 0.09, 0.452, 0.7529], ["Si", 0.9484, 0.0846, 0.4444], ["O", 0.5823, 0.8973, 0.8318], ["Mg", 0.3311, 0.9214, 0.7004], ["Si", 0.3913, 0.6358, 0.2722], ["O", 0.3583, 0.4582, 0.4819], ["N", 0.838, 0.9702, 0.3961], ["N", 0.4845, 0.7578, 0.3165], ["O", 0.8335, 0.6698, 0.2556], ["N", 0.5382, 0.2924, 0.7274], ["O", 0.8875, 0.3791, 0.4976], ["O", 0.1134, 0.7324, 0.3539], ["N", 0.1027, 0.2151, 0.4243], ["O", 0.9118, 0.9498, 0.8032], ["N", 0.7296, 0.9141, 0.7359], ["Mg", 0.5671, 0.5619, 0.4806], ["O", 0.1639, 0.1477, 0.8285], ["Mg", 0.1388, 0.0235, 0.5053], ["Mg", 0.6286, 0.4531, 0.6779], ["O", 0.7632, 0.2705, 0.4105], ["O", 0.2259, 0.5803, 0.2906], ["Si", 0.6523, 0.2451, 0.7138], ["O", 0.2583, 0.8653, 0.6314], ["N", 0.9641, 0.4416, 0.593], ["O", 0.5991, 0.4991, 0.3376], ["O", 0.2809, 0.8352, 0.4735], ["O", 0.342, 0.3839, 0.8004], ["Si", 0.4359, 0.4057, 0.3166], ["O", 0.3298, 0.6173, 0.8024], ["Mg", 0.0138, 0.1408, 0.2352], ["Si", 0.2517, 0.363, 0.526], ["O", 0.0081, 0.7424, 0.7476], ["O", 0.6982, 0.0333, 0.3287], ["Si", 0.1482, 0.9161, 0.6146], ["Mg", 0.3698, 0.9937, 0.4202], ["Mg", 0.2831, 0.6998, 0.358], ["Si", 0.1778, 0.6712, 0.4628], ["O", 0.0197, 0.6267, 0.4445], ["Si", 0.3871, 0.6557, 0.6777], ["Si", 0.9368, 0.3166, 0.7369], ["O", 0.8455, 0.1311, 0.4743], ["Mg", 0.283, 0.8317, 0.5513], ["Mg", 0.6974, 0.8238, 0.8066], ["O", 0.9976, 0.8162, 0.6472], ["Si", 0.7835, 0.2344, 0.4664], ["Si", 0.0879, 0.8752, 0.352], ["Mg", 0.8106, 0.26, 0.3428], ["H", 0.2664, 0.3068, 0.2249], ["H", 0.4693, 0.7023, 0.1938], ["H", 0.2822, 0.1873, 0.2476], ["H", 0.9865, 0.5755, 0.2369], ["H", 0.1066, 0.4045, 0.8877], ["H", 0.0115, 0.9416, 0.9243], ["H", 0.5657, 0.9072, 0.8664], ["H", 0.3337, 0.2741, 0.913]]}, "structure_after_r2scan": {"lattice_angstrom": [[11.0, 0.0, 0.0], [-5.5, 9.526, 0.0], [0.0, 0.0, 26.68]], "sites_fractional": [["Mo", 0.2169, 0.6564, 0.0636], ["S", 0.8836, 0.3232, 0.0053], ["S", 0.8829, 0.3228, 0.1225], ["Mo", 0.3832, 0.9905, 0.0633], ["S", 0.0499, 0.6561, 0.0053], ["S", 0.0504, 0.6564, 0.1225], ["Mo", 0.2162, 0.1562, 0.0647], ["S", 0.8838, 0.8226, 0.0053], ["S", 0.8826, 0.8213, 0.1219], ["Mo", 0.3828, 0.4896, 0.0637], ["S", 0.0503, 0.1567, 0.0058], ["S", 0.0478, 0.1558, 0.1226], ["Mo", 0.5498, 0.8234, 0.0633], ["S", 0.2163, 0.4895, 0.0051], ["S", 0.2167, 0.4901, 0.1225], ["Mo", 0.5511, 0.3231, 0.0643], ["S", 0.216, 0.9909, 0.0053], ["S", 0.2166, 0.9892, 0.1227], ["Mo", 0.7171, 0.6555, 0.0632], ["S", 0.3841, 0.3218, 0.0066], ["S", 0.3843, 0.324, 0.1226], ["Mo", 0.8827, 0.9888, 0.0638], ["S", 0.5494, 0.6558, 0.0049], ["S", 0.5515, 0.6565, 0.1213], ["Mo", 0.7168, 0.1561, 0.0637], ["S", 0.383, 0.8234, 0.0047], ["S", 0.3831, 0.8249, 0.1213], ["Mo", 0.8833, 0.4895, 0.0639], ["S", 0.5507, 0.1571, 0.0051], ["S", 0.5501, 0.1556, 0.1225], ["Mo", 0.0501, 0.823, 0.0638], ["S", 0.7167, 0.4884, 0.0051], ["S", 0.7175, 0.4904, 0.1226], ["Mo", 0.05, 0.3236, 0.064], ["S", 0.7171, 0.9898, 0.005], ["S", 0.7161, 0.989, 0.1223], ["Si", 0.8858, 0.8339, 0.2643], ["Si", 0.0308, 0.985, 0.8415], ["Si", 0.048, 0.5007, 0.6485], ["O", 0.0398, 0.9026, 0.2953], ["O", 0.906, 0.9434, 0.2216], ["Si", 0.6176, 0.9393, 0.6934], ["Si", 0.821, 0.3027, 0.625], ["O", 0.1374, 0.6066, 0.5202], ["N", 0.1817, 0.0821, 0.6309], ["Si", 0.9588, 0.6465, 0.389], ["Mg", 0.2761, 0.196, 0.4027], ["O", 0.4806, 0.1986, 0.3757], ["O", 0.6825, 0.6973, 0.4293], ["O", 0.9488, 0.1151, 0.3078], ["Si", 0.0118, 0.4425, 0.5335], ["Si", 0.5752, 0.1054, 0.5532], ["O", 0.7108, 0.3331, 0.6573], ["O", 0.5749, 0.656, 0.5494], ["O", 0.414, 0.5027, 0.2701], ["O", 0.213, 0.2122, 0.2279], ["O", 0.4879, 0.6658, 0.6342], ["O", 0.9254, 0.181, 0.7622], ["N", 0.9401, 0.9457, 0.4747], ["O", 0.132, 0.8963, 0.5549], ["Si", 0.4113, 0.5502, 0.7822], ["Si", 0.212, 0.3148, 0.8489], ["Si", 0.5063, 0.1906, 0.3155], ["O", 0.4876, 0.9368, 0.5621], ["Si", 0.8838, 0.0245, 0.7498], ["O", 0.7769, 0.3061, 0.7517], ["Mg", 0.624, 0.6907, 0.3534], ["O", 0.7691, 0.649, 0.6901], ["O", 0.9773, 0.0101, 0.705], ["O", 0.2135, 0.2507, 0.7108], ["Mg", 0.3481, 0.2392, 0.5966], ["N", 0.2167, 0.5638, 0.6554], ["Si", 0.0586, 0.4471, 0.2747], ["O", 0.5665, 0.6324, 0.8], ["Si", 0.4772, 0.5485, 0.5932], ["Si", 0.9341, 0.6947, 0.6913], ["O", 0.9527, 0.5115, 0.2621], ["O", 0.0901, 0.3526, 0.5245], ["N", 0.3084, 0.3699, 0.3597], ["Mg", 0.5863, 0.8338, 0.5808], ["O", 0.9604, 0.9663, 0.8961], ["O", 0.422, 0.2638, 0.2885], ["N", 0.1192, 0.4007, 0.8534], ["Mg", 0.8027, 0.8438, 0.6707], ["Si", 0.1514, 0.0925, 0.691], ["O", 0.5718, 0.3848, 0.4712], ["O", 0.087, 0.637, 0.8246], ["O", 0.0084, 0.3792, 0.3301], ["O", 0.4661, 0.0307, 0.2972], ["O", 0.6071, 0.0844, 0.699], ["Si", 0.5144, 0.9286, 0.3283], ["N", 0.932, 0.7853, 0.3873], ["O", 0.8343, 0.5095, 0.365], ["N", 0.4445, 0.8183, 0.7041], ["Mg", 0.7658, 0.5059, 0.2945], ["Mg", 0.6505, 0.3792, 0.3978], ["Mg", 0.179, 0.397, 0.701], ["O", 0.4061, 0.6955, 0.2134], ["O", 0.344, 0.1277, 0.4662], ["O", 0.6718, 0.2955, 0.3037], ["Mg", 0.0936, 0.2607, 0.3485], ["N", 0.608, 0.1568, 0.4919], ["O", 0.2671, 0.8491, 0.7722], ["Si", 0.1099, 0.7767, 0.7928], ["O", 0.2858, 0.3366, 0.903], ["O", 0.981, 0.5862, 0.6749], ["O", 0.7711, 0.84, 0.3075], ["O", 0.2277, 0.0337, 0.7278], ["O", 0.4738, 0.1836, 0.557], ["Si", 0.1377, 0.5247, 0.8086], ["N", 0.9428, 0.3204, 0.6718], ["O", 0.5135, 0.4358, 0.6166], ["Mg", 0.3455, 0.23, 0.7565], ["O", 0.0554, 0.3407, 0.2341], ["O", 0.236, 0.2187, 0.5352], ["O", 0.387, 0.5447, 0.7208], ["Si", 0.8144, 0.991, 0.3349], ["O", 0.2256, 0.602, 0.4218], ["Mg", 0.2372, 0.4288, 0.4223], ["Mg", 0.4213, 0.8235, 0.7838], ["O", 0.4269, 0.8953, 0.3797], ["O", 0.2099, 0.0044, 0.3767], ["Si", 0.8437, 0.8383, 0.427], ["O", 0.7168, 0.1739, 0.588], ["O", 0.3143, 0.4528, 0.578], ["O", 0.6916, 0.928, 0.6407], ["O", 0.0882, 0.8783, 0.8328], ["Si", 0.4956, 0.2257, 0.4929], ["N", 0.0782, 0.4515, 0.754], ["Si", 0.9394, 0.0851, 0.4441], ["O", 0.574, 0.9026, 0.8312], ["Mg", 0.3173, 0.9226, 0.7011], ["Si", 0.3864, 0.6364, 0.2704], ["O", 0.35, 0.4598, 0.4817], ["N", 0.829, 0.9697, 0.3957], ["N", 0.4759, 0.7581, 0.3151], ["O", 0.8255, 0.6717, 0.2544], ["N", 0.5258, 0.2911, 0.7263], ["O", 0.8778, 0.379, 0.4969], ["O", 0.105, 0.7331, 0.3523], ["N", 0.0934, 0.2162, 0.4236], ["O", 0.9017, 0.9512, 0.8025], ["N", 0.7178, 0.912, 0.7357], ["Mg", 0.5602, 0.5636, 0.4813], ["O", 0.1485, 0.1493, 0.8319], ["Mg", 0.1338, 0.0276, 0.505], ["Mg", 0.6168, 0.4543, 0.6779], ["O", 0.755, 0.2692, 0.41], ["O", 0.2197, 0.5845, 0.285], ["Si", 0.6423, 0.2465, 0.7132], ["O", 0.2468, 0.866, 0.6321], ["N", 0.9547, 0.4418, 0.5924], ["O", 0.5925, 0.5009, 0.3362], ["O", 0.27, 0.8362, 0.4727], ["O", 0.3275, 0.385, 0.8021], ["Si", 0.4287, 0.4069, 0.3161], ["O", 0.317, 0.6203, 0.8034], ["Mg", 0.0066, 0.1423, 0.2357], ["Si", 0.2432, 0.3655, 0.526], ["O", 0.9968, 0.7444, 0.7478], ["O", 0.6889, 0.0338, 0.3283], ["Si", 0.1377, 0.9179, 0.6149], ["Mg", 0.3603, 0.9941, 0.4192], ["Mg", 0.2742, 0.6999, 0.3562], ["Si", 0.1677, 0.672, 0.462], ["O", 0.0098, 0.6281, 0.4435], ["Si", 0.3763, 0.6576, 0.6785], ["Si", 0.9246, 0.3176, 0.7373], ["O", 0.8357, 0.1296, 0.4746], ["Mg", 0.2718, 0.8335, 0.5506], ["Mg", 0.687, 0.8252, 0.8071], ["O", 0.9862, 0.8177, 0.6473], ["Si", 0.7741, 0.2331, 0.4661], ["Si", 0.0795, 0.8762, 0.3507], ["Mg", 0.8066, 0.2661, 0.3419], ["H", 0.2588, 0.3137, 0.2257], ["H", 0.4978, 0.7272, 0.1992], ["H", 0.2793, 0.1957, 0.2471], ["H", 0.9803, 0.5886, 0.239], ["H", 0.0946, 0.4107, 0.8892], ["H", 0.962, 0.9042, 0.9212], ["H", 0.5658, 0.9294, 0.8646], ["H", 0.3241, 0.2799, 0.9144]]}, "definitions": "The barrier for holes is the channel's valence edge less the insulator's, and that for electrons is the insulator's conduction edge less the channel's. By our own rule, the glass's valence edge passes over one filled level for every 20 anions, which in oxides usually puts it 0.2 to 0.7 eV under the highest, and with nitrogen can put it further. Its conduction edge passes over up to as many empty levels that are spread over fewer than ten atoms.", "run_times": ["r²SCAN and HSE06 on the channel in our DFT code, 2 runs (3 to 12 atoms): 8 to 30 s each on 16 vCPUs (AMD EPYC, Intel Xeon).", "melt, quench and vibrations of the glass with PET-MAD, 6 runs (123 atoms): 1,501 to 3,233 s each on 4 vCPUs (AMD EPYC, Intel Xeon).", "r²SCAN relaxation of the glass in our DFT code, 6 runs (123 atoms): 155 to 397 s each on 16 vCPUs (AMD EPYC).", "levels of the glass in our DFT code, once with HSE06 and twice with dielectric-dependent PBE0, 6 runs (123 atoms): 202 to 464 s each on 16 vCPUs (AMD EPYC, Intel Xeon).", "melt and quench of the film with PET-MAD, 16 runs (147 atoms): 1,793 to 3,289 s each on 4 vCPUs (AMD EPYC).", "relaxation of the sheet on the film with PET-MAD and D3, 16 runs (183 atoms): 281 to 865 s each on 4 vCPUs (AMD EPYC, Intel Xeon).", "r²SCAN+rVV10 relaxation of the stack in our DFT code, 16 runs (183 atoms): 48 to 114 s each on 16 vCPUs (AMD EPYC)."]}